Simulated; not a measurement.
{"formula": "Sr2Cu2FeAlO7", "space_group": "Ima2", "property": "magnetic ordering temperature, exchange couplings and magnons", "method": {"name": "r²SCAN linear response, with a classical Monte Carlo", "program": "The DFT code and UppASD 6.0.2"}, "notes": ["The spins are turned slightly, with all the electrons free to relax, and the energy is mapped on E = −Σ J e·e over pairs of unit vectors, so a positive J favours parallel spins.", "The magnons are from linear spin-wave theory without anisotropy.", "The response leaves out the U with which the crystal was relaxed.", "The Curie–Weiss temperature is much rougher than an ordering temperature, and can have the wrong sign where couplings compete.", "A coupling's neighbours are the number of such pairs that an atom of its first site has, on average.", "An element's sites are numbered as they come in the structure.", "The remaining notes are on the crystal's structure and ground state.", "In our tests on ten oxides and oxychlorides of divalent Cu, the gap in r²SCAN with a U missed measured ones by 0.4 eV on average, and was from 1.0 too narrow to 0.4 too wide.", "r²SCAN+U can choose the wrong magnetic order, or give one to a crystal that really has none.", "Where Cu is beyond divalent, the gap and the moments can be false: r²SCAN with a U gave both to LaCuO₃, whose films are paramagnetic metals (Wang et al., arXiv:2504.07369, 2025)."], "caution": "Some of these results are doubtful; see the notes after them.", "structure": {"cell": {"a": 22.808, "b": 5.348, "c": 5.278}, "sites": [["Sr", "8c", 0.1482, 0.0121, 0], ["Cu", "8c", 0.0601, 0.5008, 0.0074], ["Fe", "4b", 0.25, 0.565, 0.9564], ["Al", "4a", 0, 0, 0.0065], ["O", "4b", 0.25, 0.6077, 0.5985], ["O", "8c", 0.0536, 0.1784, 0.1858], ["O", "8c", 0.0546, 0.677, 0.331], ["O", "8c", 0.1719, 0.0299, 0.5172]], "relaxed_in": "r²SCAN+U (U = 3 eV on Cu and 2.5 eV on Fe)", "starting_structure": "a calculated one from the Materials Project"}, "values": {"neel_temperature_K": 274, "mean_field_temperature_K": 646, "curie_weiss_temperature_K": -628, "model_keeps_the_order": true, "magnon_bandwidth_meV": 342, "fastest_magnon_speed_km_per_s": 44, "slowest_magnon_speed_km_per_s": 12, "mean_spins_with_what_they_induce_μB": {"Cu": 0.75, "Fe": 4.8}, "chief_couplings": [{"pair": "Cu–Cu", "distance_Å": 2.74, "neighbours": 1, "spins": "opposed", "J_meV": -1.9}, {"pair": "Cu–Cu", "distance_Å": 3.76, "neighbours": 4, "spins": "opposed", "J_meV": -20.3}, {"pair": "Cu–Cu", "distance_Å": 5.28, "neighbours": 2, "spins": "parallel", "J_meV": 4.5}, {"pair": "Cu–Cu", "distance_Å": 5.35, "neighbours": 2, "spins": "parallel", "J_meV": 4.4}, {"pair": "Fe–Fe", "distance_Å": 3.3, "neighbours": 2, "spins": "opposed", "J_meV": -83.1}, {"pair": "Cu–Fe", "distance_Å": 4.35, "neighbours": 1, "spins": "parallel", "J_meV": 2.4}]}, "ground_state": {"method": "r²SCAN+U", "program": "dft", "energy_above_hull_meV_per_atom": 81, "magnetic_order": "antiferromagnetic"}, "notes_on_the_results": {"notes": ["In this calculation it is an insulator. The moment on O4 (0.22 μB) counts as induced, and not as a spin. Induced moments are by Hirshfeld's partitioning.", "All of one atom's couplings add up to: Cu +113, Fe +169 meV. In such a sum each counts as positive where it favours this order. The model fades them out between 7 and 14 Å, and each sum is of the faded ones, though the chief couplings are given whole. In the model, parallel spins lie 114 meV per spin above this order, with the structure held.", "In the model this order is stable against every small turn, so no spiral, canting or other order lies lower.", "In one direction its order has next to no stiffness, since its layers or chains are hardly coupled or since couplings cancel, and a lone layer or chain of such spins never quite orders. So the Monte Carlo's figure is only an estimate: the temperature at which the order spreads across the finite sample that was simulated, or across one of its layers. Whether and where the real crystal orders would depend on its anisotropy and on quantum fluctuations, which are left out.", "The response is on a k-mesh of 64 points, with a smearing of 0.05 eV.", "With the same couplings, quantum spins that all had one S would have mean-field and Curie–Weiss temperatures (S + 1)/S times as large as these classical ones. But the model's moments differ in size, and if the real spins do too, no such factor holds.", "For Cr, Mn, Fe and Ni, r²SCAN's couplings are usually too strong (judging by Alaei et al., arXiv:2504.15764). Classical spins order too low, which partly hides that in the temperature.", "On Cu, r²SCAN's magnons are probably too high, as Sr₂CuO₂Cl₂'s are by nearly half.", "The remaining notes are on the crystal's structure and ground state.", "The crystal's relaxation began in space group C2 with 26 atoms in the primitive cell, and ended within 0.03 Å of the higher symmetry of space group Ima2.", "In rougher runs, whose k-points may differ, another magnetic order lies only 2.1 meV per Cu or Fe atom above the one that is given, and has a gap in r²SCAN+U that is about 0.3 eV narrower."]}, "run_times": {"this_property": ["r²SCAN single point (26 atoms, 48 k-points, spin-polarised, light settings): 52 s on 16 vCPUs (AMD EPYC).", "r²SCAN single point with exchange couplings (26 atoms, 64 k-points, spin-polarised): 8.6 min on 16 vCPUs (Intel Xeon).", "UppASD, classical Heisenberg Monte Carlo temperature scan with the model's ground state and spin waves (6 spins and 644 couplings per cell, supercells of some thousands of spins): 7.2 min on 2 vCPUs (AMD EPYC).", "Together these used 2.8 vCPU-hours."]}}